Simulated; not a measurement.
{"formula": "Rb2SrP4O12", "space_group": "I-4", "property": "relaxed structure and formation energy", "method": {"name": "r²SCAN", "program": "dft", "known_error": "On oxides and halides in our tests, it missed measured formation enthalpies by 0.07 eV per atom and volumes by 1% on average. Its competing phases and elements may have used any of our builds. Put on one zero, their energies agreed within 0.13 meV per atom in nine of ten, but about one magnetic run in fifty ended in another state."}, "notes": ["A learned potential took the relaxation's first steps, and DFT finished it. No distortion of lower symmetry was looked for, except any that an order of spins or orbitals brings, so the crystal may be unstable against one.", "The hull is built from a list of measured and predicted phases of these elements, in the same method. Most of those were relaxed by a learned potential and then loosely by DFT, which in a few left the potential's cell as it was.", "A label such as O1 counts that element's sites, in the structure's order.", "The formation energy is relative to bcc Rb, fcc Sr (ferromagnetic in r²SCAN, unlike the real metal; the moments lower that metal by about 8 meV per Sr atom), black P (measured enthalpies usually start from red P or else from white P, which lies higher) and O₂ molecules.", "Our list of phases has no other structure of this formula, so none was compared.", "The relaxed crystal is itself among the listed phases, one from the Materials Project.", "The gap in r²SCAN is typically 20 to 30% too narrow, by our tests."], "values": {"formation_energy_eV_per_atom": -2.597, "energy_above_hull_meV_per_atom": 0, "cohesive_energy_eV_per_atom": 5.28, "band_gap_eV": 6.48, "gap_is_direct": false, "least_direct_gap_eV": 6.56, "density_g_per_cm3": 3.2, "volume_Å3_per_atom": 15.68, "magnetic_order": "none", "dimensions_of_bonding": 3, "is_polar": false, "nearest_neighbours_Å": {"P–O": 1.48, "Sr–O": 2.54, "Rb–O": 2.88}, "neighbours": {"Rb": "10 O at 2.88 to 3.43 Å", "Sr": "8 O (4 at 2.54 and 4 at 2.70 Å) [SrO₈ triangular dodecahedron]", "P": "4 O (1 at 1.48, 1 at 1.49 and 2 at 1.62 Å)", "O1": "2 P at 1.62 Å (129° apart) and 1 Rb at 3.07 Å", "O2": "1 P at 1.48 Å, 1 Sr at 2.70 Å and 2 Rb at 2.88 and 3.43 Å", "O3": "1 P at 1.49 Å, 1 Sr at 2.54 Å and 2 Rb at 2.97 and 3.05 Å"}, "shortest_distances_of_other_pairs_Å": {"Rb–Rb": 3.56, "Rb–P": 3.66, "Rb–Sr": 3.89}, "lowest_mixture_of_other_formulas": [{"formula": "RbPO3", "space_group": "P2_1/c", "share_of_atoms": 0.526, "formation_energy_eV_per_atom": -2.446, "structure_is_from": "the Materials Project"}, {"formula": "SrP2O6", "space_group": "P2_1/c", "share_of_atoms": 0.474, "formation_energy_eV_per_atom": -2.736, "structure_is_from": "the Materials Project"}], "energy_above_that_mixture_meV_per_atom": -14}, "structure": {"cell": {"a": 7.609, "c": 10.291}, "sites": [["Rb", "4e", 0, 0, 0.1731], ["Sr", "2c", 0, 0.5, 0.25], ["P", "8g", 0.1583, 0.2128, 0.5302], ["O", "8g", 0.048, 0.8099, 0.5662], ["O", "8g", 0.1252, 0.6864, 0.0471], ["O", "8g", 0.1851, 0.7471, 0.3447]], "relaxed_in": "r²SCAN", "before_relaxation": {"source": "a calculated one from the Materials Project", "space_group": "I-4", "cell": {"a": 7.569, "c": 10.268}, "sites": [["Rb", "4e", 0, 0, 0.1724], ["Sr", "2c", 0, 0.5, 0.25], ["P", "8g", 0.1566, 0.215, 0.5313], ["O", "8g", 0.0505, 0.8093, 0.5653], ["O", "8g", 0.1219, 0.6849, 0.0452], ["O", "8g", 0.1872, 0.7497, 0.3432]]}}, "notes_on_the_results": {"notes": ["Through its 8 O, Sr shares corners with 8 P. Through its 4 O, P shares corners with 2 Sr and 2 P (P–O–P 129°). That count leaves out Rb.", "No moments survive from a start with parallel spins.", "The band gap is indirect, from the zone-boundary point k = (0.5, 0.5, 0.5) to Γ. The least direct gap lies at Γ. Here k is in the reciprocal axes of the conventional cell."]}, "run_times": {"relaxation_and_ground_state": ["r²SCAN single point, 2 runs (19 atoms): 14 s (3×3×3 k-mesh, spin-polarised) and 26 s (5×5×5 k-mesh) on 4 vCPUs (Intel Xeon).", "r²SCAN relaxation (19 atoms, 3×3×3 k-mesh, 6 steps): 19 s on 4 vCPUs (Intel Xeon).", "r²SCAN single point with band energies (19 atoms, 3×3×3 k-mesh, bands at 45 k-points): 16 s on 16 vCPUs (Intel Xeon).", "r²SCAN single point with band energies (19 atoms, 3×3×3 k-mesh, bands at 22 k-points): 26 s on 4 vCPUs (Intel Xeon).", "Together these used 9.9 vCPU-minutes."]}}